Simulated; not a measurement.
{"formula": "WSeS", "space_group": "P-3m1", "property": "relaxed structure and formation energy", "method": {"name": "r²SCAN+rVV10", "program": "our DFT code", "known_error": "On layered crystals in our tests, it missed measured formation enthalpies by 0.08 eV per atom and volumes by 1.9% on average. Its competing phases and elements may have used one too. Put on one zero, their energies agreed within 0.13 meV per atom in nine of ten, but about one magnetic run in fifty ended in another state."}, "notes": ["A learned potential took the relaxation's first steps, and DFT finished it. No distortion of lower symmetry was looked for, except any that an order of spins or orbitals brings, so the crystal may be unstable against one.", "The values with spin–orbit coupling rest on a further run, with no atom moved. All the others leave it out. In our tests on six compounds, our DFT code and VASP differed by 0.01 eV per atom on average in the coupling's effect on the formation energy.", "The hull is built from a list of measured and predicted phases of these elements, in the same method. Most of those were relaxed by a learned potential and then loosely by DFT, which in a few left the potential's cell as it was.", "In our tests the cohesive energies of 22 transition metals missed by 0.4 eV per atom on average, and a compound carries its elements' errors in proportion.", "The formation energy is relative to bcc W, trigonal Se and orthorhombic S₈."], "caution": "Some of these results are doubtful; see the notes after them.", "values": {"formation_energy_eV_per_atom": -0.754, "energy_above_hull_meV_per_atom": 11, "cohesive_energy_eV_per_atom": 5.48, "band_gap_eV": 0.98, "gap_is_direct": false, "least_direct_gap_eV": 1.77, "density_g_per_cm3": 8.43, "volume_Å3_per_atom": 19.36, "magnetic_order": "none", "formation_energy_with_spin_orbit_eV_per_atom": -0.73, "band_gap_with_spin_orbit_eV": 0.93, "least_direct_gap_with_spin_orbit_eV": 1.57, "dimensions_of_bonding": 2, "is_polar": false, "nearest_neighbours_Å": {"W–S": 2.41, "W–Se": 2.52}, "neighbours": {"W": "3 S at 2.41 Å, 3 Se at 2.52 Å and 6 W at 3.23 Å [WS₃Se₃ trigonal prism]", "Se": "3 W at 2.52 Å", "S": "3 W at 2.41 Å"}, "lowest_mixture_of_other_formulas": [{"formula": "WS2", "space_group": "P6_3/mmc", "share_of_atoms": 0.5, "formation_energy_eV_per_atom": -0.916, "structure_is_from": "the Materials Project"}, {"formula": "WSe2", "space_group": "P6_3/mmc", "share_of_atoms": 0.5, "formation_energy_eV_per_atom": -0.614, "structure_is_from": "the Materials Project"}], "energy_above_that_mixture_meV_per_atom": 11}, "measured": ["Measured on WSSe (P3m1): optical gap 1.84 eV (film, 1 layer, photoluminescence band centre).", "Measured on WSeS (alloy, P63/mmc): optical gap 1.77 eV (1 layer, micro-photoluminescence peak).", "Measured on WSeS (P3m1): optical gap 1.89 eV (film, 1 layer, 4 K, reflectance contrast and photoluminescence)."], "structure": {"cell": {"a": 3.234, "c": 12.83}, "sites": [["W", "2d", "1/3", "2/3", 0.2402], ["Se", "2d", "1/3", "2/3", 0.6274], ["S", "2d", "1/3", "2/3", 0.879]], "relaxed_in": "r²SCAN+rVV10", "before_relaxation": {"source": "a calculated one from the Materials Project", "space_group": "P-3m1", "cell": {"a": 3.248, "c": 13.459}, "sites": [["W", "2d", "1/3", "2/3", 0.2432], ["Se", "2d", "1/3", "2/3", 0.6307], ["S", "2d", "1/3", "2/3", 0.8702]]}}, "notes_on_the_results": {"notes": ["Through its 3 Se and 3 S, W shares edges with 6 W.", "The strongest bonds, judged by their lengths, form layers, and the shortest contact between those is S–S at 3.62 Å.", "Only estimates put some other structures of this formula higher, so one may still be lower. They rest on stored DFT results in VASP's r²SCAN+rVV10, shifted by a fit to the scale of our DFT code's r²SCAN+rVV10. Only the shift depends on structures that a learned potential relaxed.", "No moments survive from a start with parallel spins.", "The band gap is indirect, from Γ to a point near k = (0.18, 0.18, 0). The least direct gap lies at K. Here k is in the reciprocal axes of the conventional cell.", "At its size, the gap in r²SCAN+rVV10 is typically 20 to 40% too narrow, by our tests, and can be under half the real one."]}, "run_times": {"relaxation_and_ground_state": ["Our DFT code, r²SCAN+rVV10 single point, 2 runs (6 atoms): 6 s (144 k-points) and 11 s (98 k-points, spin-polarised) on 4 vCPUs (Intel Xeon).", "Our DFT code, r²SCAN+rVV10 relaxation, 3 runs (6 atoms): from 3 s (98 k-points, 2 steps) to 17 s (432 k-points, 4 steps) on 4 vCPUs, summing to 37 s.", "Our DFT code, r²SCAN+rVV10 single point with band energies, 2 runs (6 atoms, 225 k-points): 6 s (bands at 27 k-points) and 26 s (bands at 179 k-points) on 4 vCPUs.", "Our DFT code, r²SCAN+rVV10+SOC single point with band energies (6 atoms, 144 k-points, bands at 11 k-points): 13 s on 4 vCPUs (Intel Xeon 6975P-C).", "Together these used 6.6 vCPU-minutes."]}}